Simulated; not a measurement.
{"formula": "AuPS2", "space_group": "Cm", "property": "orbital make-up of the electronic states", "method": {"name": "r²SCAN+rVV10, with Löwdin's projections of the states", "program": "our DFT code", "known_error": "In our tests on 61 crystals, our DFT code and VASP agreed within 0.05 eV on a centre and 1 point on a share nine times in ten, but another choice of orbitals often changes a share by 10 to 60% of itself, and typically moves a centre by 0.1 eV, or by 0.3 for an early metal's d and 0.7 for a metal's p."}, "notes": ["Our DFT code projects the states on free atoms' orbitals, made orthogonal by Löwdin's method, and our own script averages over energy, so counts and shares are approximate.", "A shell's centre is the mean energy of the middle 80% of its filled states, over all its element's atoms, and its marks are the means around their 10% and 90% points. Its count includes its share of the bonds, so a formally empty shell has one too.", "Energies are from the valence-band top, and states are counted down to −12 eV, or −17 for P 3p and S 3p. A shell may have gaps between its marks, so its centre is a mean and needn't be a level. Weight in a distant band can pull a mark far out, and the centre too.", "The shares of the highest filled and the lowest empty state are means over any states that are degenerate with them. Those within 0.3 eV can differ, since a flatter band nearby can outweigh that state.", "The rest of the states lies in shells that aren't named, such as most elements' outer s, or in no orbital, as between the atoms. Most metals' empty p shells aren't projected on, so their neighbours' counts and shares take in part of that weight.", "These states are calculated without spin–orbit coupling, which would split Au 5d."], "caution": "The crystal's structure or ground state is in some doubt; see the notes after the results.", "values": {"filled_shells": {"Au 5d": {"electrons_per_atom": 9.4, "centre_eV": -4.71, "lower_mark_eV": -6.7, "upper_mark_eV": -3.1}, "P 3p": {"electrons_per_atom": 3.2, "centre_eV": null, "lower_mark_eV": null, "upper_mark_eV": -2.0}, "S 3p": {"electrons_per_atom": 4.5, "centre_eV": -2.92, "lower_mark_eV": -6.9, "upper_mark_eV": -0.6}}, "shares_within_0.3_eV_of_the_valence_band_top_percent": {"S 3p": 88, "Au 5d": 6, "P 3p": 2, "the rest": 4}, "shares_within_0.3_eV_of_the_conduction_band_bottom_percent": {"S 3p": 42, "Au 5d": 23, "P 3p": 15, "the rest": 20}, "shares_of_the_highest_filled_state_percent": {"S 3p": 92, "Au 5d": 4, "the rest": 3}, "shares_of_the_lowest_empty_state_percent": {"S 3p": 43, "Au 5d": 17, "P 3p": 13, "the rest": 27}}, "structure": {"cell": {"a": 11.543, "b": 3.591, "c": 4.294, "beta": 103.3}, "sites": [["Au", "2a", 0, 0, 0], ["P", "2a", 0.4394, 0, 0.2854], ["S", "2a", 0.282, 0, 0.3755], ["S", "2a", 0.5781, 0, 0.7058]], "relaxed_in": "r²SCAN+rVV10", "starting_structure": "a calculated one from the Alexandria database"}, "ground_state": {"method": "r²SCAN+rVV10", "program": "our DFT code", "energy_above_hull_meV_per_atom": 18, "magnetic_order": "none"}, "notes_on_the_results": {"notes": ["Part of P 3p lies far down, among the s bands, which pull its lower mark down to −12.3 eV, and can pull its centre too, which comes out at −5.70 eV, so neither is given as a value.", "The remaining notes are on the crystal's structure and ground state.", "At its size, the gap in r²SCAN+rVV10 is typically 20 to 40% too narrow, by our tests, and can be under half the real one."]}, "run_times": {"this_property": ["Our DFT code, r²SCAN+rVV10 single point with density of states (4 atoms, 567 k-points, 3,328-point k-mesh for the density of states): 22 s on 16 vCPUs (AMD EPYC)."]}}